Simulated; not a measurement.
{"formula": "Ca2MgZnN", "space_group": "P4/mmm", "property": "relaxed structure and formation energy", "method": {"name": "r²SCAN", "program": "dft", "known_error": "On compounds other than oxides and halides in our tests, it missed measured formation enthalpies by 0.06 eV per atom and volumes by 1.6% on average. Its competing phases and elements may have used any of our builds. Put on one zero, their energies agreed within 0.13 meV per atom in nine of ten, but about one magnetic run in fifty ended in another state."}, "notes": ["A learned potential took the relaxation's first steps, and DFT finished it. No distortion of lower symmetry was looked for, except any that an order of spins or orbitals brings, so the crystal may be unstable against one.", "The hull is built from a list of measured and predicted phases of these elements, in the same method. Most of those were relaxed by a learned potential and then loosely by DFT, which in a few left the potential's cell as it was.", "The states at the Fermi level are averaged over about 0.1 eV.", "The formation energy is relative to fcc Ca, hcp Mg, hcp Zn and N₂ molecules.", "Our list of phases has no other structure of this formula, so none was compared."], "caution": "Some of these results are doubtful; see the notes after them.", "values": {"formation_energy_eV_per_atom": -0.519, "energy_above_hull_meV_per_atom": 110, "cohesive_energy_eV_per_atom": 2.95, "band_gap_eV": 0.0, "states_at_fermi_level_per_eV_per_atom": 0.39, "unenhanced_sommerfeld_coefficient_mJ_per_K2_per_mol_of_atoms": 0.93, "density_g_per_cm3": 2.99, "volume_Å3_per_atom": 20.42, "magnetic_order": "antiferromagnetic", "kind_of_order_is_decided_in_this_method": true, "net_moment_μB_per_formula_unit": 0.0, "dimensions_of_bonding": 3, "is_polar": false, "nearest_neighbours_Å": {"Mg–N": 2.1, "Ca–N": 2.47, "Ca–Zn": 3.24}, "neighbours": {"Ca": "2 N at 2.47 Å (180° apart), 4 Mg at 3.24 Å and 4 Zn at 3.24 Å", "Mg": "2 N at 2.10 Å (180° apart), 8 Ca at 3.24 Å and 4 Zn at 3.49 Å", "Zn": "8 Ca at 3.24 Å and 4 Mg at 3.49 Å [cuboctahedron]", "N": "2 Mg at 2.10 Å (180° apart) and 4 Ca at 2.47 Å [NMg₂Ca₄ octahedron]"}, "shortest_distances_of_other_pairs_Å": {"Ca–Ca": 3.49}, "lowest_mixture_of_other_formulas": [{"formula": "Ca2N", "space_group": "R-3m", "share_of_atoms": 0.3, "formation_energy_eV_per_atom": -0.897, "structure_is_from": "the Materials Project"}, {"formula": "CaZn2", "space_group": "Imma", "share_of_atoms": 0.3, "formation_energy_eV_per_atom": -0.318, "structure_is_from": "the Materials Project"}, {"formula": "CaMg2N2", "space_group": "P-3m1", "share_of_atoms": 0.25, "formation_energy_eV_per_atom": -0.98, "structure_is_from": "the Materials Project"}, {"formula": "CaMg2", "space_group": "P6_3/mmc", "share_of_atoms": 0.15, "formation_energy_eV_per_atom": -0.131, "structure_is_from": "the Materials Project"}], "energy_above_that_mixture_meV_per_atom": 110}, "structure": {"cell": {"a": 4.934, "c": 4.193}, "sites": [["Ca", "2e", 0, 0.5, 0.5], ["Mg", "1a", 0, 0, 0], ["Zn", "1c", 0.5, 0.5, 0], ["N", "1b", 0, 0, 0.5]], "relaxed_in": "r²SCAN", "before_relaxation": {"source": "a calculated one from the Alexandria database", "space_group": "P4/mmm", "cell": {"a": 4.944, "c": 4.262}, "sites": [["Ca", "2e", 0, 0.5, 0.5], ["Mg", "1a", 0, 0, 0], ["Zn", "1c", 0.5, 0.5, 0], ["N", "1b", 0, 0, 0.5]]}}, "notes_on_the_results": {"notes": ["Only some starts reach its moments, and DFT often gives such a metal moments that the real one lacks, so this one's may not be real.", "In its magnetic order, a distortion strains the crystal by up to 0.3%, which is averaged out in the structure that is given."]}, "run_times": {"relaxation_and_ground_state": ["The learned potential PET-MAD, first guess at the structure, which DFT may not use (5 atoms): 16 s on 4 vCPUs (AMD EPYC).", "r²SCAN single point, 13 runs: from 6 s (5 atoms, 300 k-points, light settings) to 35 s (10 atoms, 160 k-points, spin-polarised, light settings) on 4 vCPUs (Intel Xeon), summing to 2.9 min.", "r²SCAN single point (10 atoms, 432 k-points, spin-polarised): 26 s on 16 vCPUs (Intel Xeon).", "r²SCAN relaxation (5 atoms, 360 k-points, 5 steps): 12 s on 4 vCPUs (Intel Xeon).", "r²SCAN relaxation (10 atoms, 432 k-points, spin-polarised, 5 steps): 37 s on 16 vCPUs (Intel Xeon).", "r²SCAN single point with band energies (10 atoms, 432 k-points, bands at 210 k-points, spin-polarised): 53 s on 16 vCPUs (Intel Xeon).", "Together these used 44 vCPU-minutes."]}}